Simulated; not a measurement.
{"formula": "Y2Rh3PdGa4", "space_group": "P-4m2", "property": "orbital make-up of the electronic states", "method": {"name": "r²SCAN, with Löwdin's projections of the states", "program": "our DFT code", "known_error": "In our tests on 61 crystals, our DFT code and VASP agreed within 0.05 eV on a centre and 1 point on a share nine times in ten, but another choice of orbitals often changes a share by 10 to 60% of itself, and typically moves a centre by 0.1 eV, or by 0.3 for an early metal's d and 0.7 for a metal's p."}, "notes": ["Our DFT code projects the states on free atoms' orbitals, made orthogonal by Löwdin's method, and our own script averages over energy, so counts and shares are approximate.", "A shell's centre is the mean energy of the middle 80% of its filled states, over all its element's atoms, and its marks are the means around their 10% and 90% points. Its count includes its share of the bonds, so a formally empty shell has one too.", "Energies are from the Fermi level, and states are counted down to −12 eV, or −17 for Y 4d, Ga 4s and Ga 4p. A shell may have gaps between its marks, so its centre is a mean and needn't be a level. Weight in a distant band can pull a mark far out, and the centre too.", "Densities of states are of both spins, and are converged to about 5%, except beside narrow peaks and in dips. Those at the Fermi level are averaged over about 0.1 eV, so beside a steep edge they take in its tail.", "The rest of the states lies in shells that aren't named, such as most elements' outer s, or in no orbital, as between the atoms. Most metals' empty p shells aren't projected on, so their neighbours' counts and shares take in part of that weight.", "The d shell of Y is wide enough to take in part of the neighbours' states, so its weight in the filled states and at the Fermi level can be too high."], "values": {"filled_shells": {"Y 4d": {"electrons_per_atom": 1.8, "centre_eV": -2.7, "lower_mark_eV": -6.8, "upper_mark_eV": -0.3}, "Rh 4d": {"electrons_per_atom": 8.4, "centre_eV": -2.63, "lower_mark_eV": -4.5, "upper_mark_eV": -1.3}, "Pd 4d": {"electrons_per_atom": 9.2, "centre_eV": -3.73, "lower_mark_eV": -5.1, "upper_mark_eV": -2.2}, "Ga 4s": {"electrons_per_atom": 1.1, "centre_eV": -7.07, "lower_mark_eV": -8.8, "upper_mark_eV": -2.8}, "Ga 4p": {"electrons_per_atom": 2.1, "centre_eV": -3.19, "lower_mark_eV": -6.2, "upper_mark_eV": -0.6}}, "states_at_the_fermi_level_per_eV_per_atom": 0.49, "mean_states_per_eV_per_atom_in_ranges_from_the_fermi_level": {"−1.5 to 0 eV": 0.44, "−0.3 to 0 eV": 0.49, "0 to 0.3 eV": 0.56, "0 to 1.5 eV": 0.54}, "shares_at_the_fermi_level_percent": {"Ga 4p": 33, "Y 4d": 27, "Rh 4d": 27, "Ga 4s": 4, "Pd 4d": 3, "the rest": 6}, "states_at_the_fermi_level_per_eV_per_atom_of_its_element": {"Y 4d": 0.68, "Rh 4d": 0.44, "Pd 4d": 0.13, "Ga 4s": 0.048, "Ga 4p": 0.41}}, "structure": {"cell": {"a": 4.169, "c": 10.241}, "sites": [["Y", "2g", 0, 0.5, 0.2493], ["Rh", "1a", 0, 0, 0], ["Rh", "2g", 0, 0.5, 0.6322], ["Pd", "1b", 0.5, 0.5, 0], ["Ga", "1c", 0.5, 0.5, 0.5], ["Ga", "1d", 0, 0, 0.5], ["Ga", "2g", 0, 0.5, 0.8691]], "relaxed_in": "r²SCAN", "starting_structure": "a calculated one from the Alexandria database"}, "ground_state": {"method": "r²SCAN", "program": "our DFT code", "energy_above_hull_meV_per_atom": 23, "magnetic_order": "none"}, "notes_on_the_results": {"notes": ["Within 1.5 eV of the Fermi level the density of states, per eV and atom and averaged over about 0.1 eV, is highest (0.72) at +0.45 eV. Within 1.5 eV of the Fermi level it is lowest (0.33) at the upper end of that range."]}, "run_times": {"this_property": ["Our DFT code, r²SCAN single point with density of states (10 atoms, 324 k-points, 1,792-point k-mesh for the density of states): 36 s on 16 vCPUs (AMD EPYC)."]}}